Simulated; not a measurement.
{"formula": "Ca2Rh5ZnP2", "space_group": "P4/mbm", "property": "electric field gradients and quadrupole couplings", "method": {"name": "r²SCAN", "program": "dft", "known_error": "In our tests on 74 crystals, 83 quadrupole couplings of various elements lay typically 10% from the measured ones, and within 25% four times in five, though small ones can be far off."}, "notes": ["The gradients are for atoms at rest. Vzz is the tensor's principal value of largest size. A coupling is the size of eQVzz/h, for the isotope's tabulated quadrupole moment Q (Stone, IAEA, INDC(NDS)-0833, 2021). A site's number counts its element's sites in the structure's order."], "caution": "Some of these results are doubtful; see the notes after them.", "structure": {"cell": {"a": 9.695, "c": 3.315}, "sites": [["Ca", "4g", 0.1728, 0.6728, 0], ["Rh", "2c", 0, 0.5, 0.5], ["Rh", "8j", 0.0699, 0.2143, 0.5], ["Zn", "2a", 0, 0, 0], ["P", "4g", 0.3727, 0.8727, 0]], "relaxed_in": "r²SCAN", "starting_structure": "a calculated one from the Alexandria database"}, "values": {"sites": {"Ca": {"Vzz_1e21_V_per_m2": 2.14, "asymmetry": 0.96, "isotope": "43Ca", "quadrupole_coupling_size_MHz": 2.11, "highest_NQR_line_MHz": 0.407}, "Rh1": {"Vzz_1e21_V_per_m2": -2.69, "asymmetry": 0.13}, "Rh2": {"Vzz_1e21_V_per_m2": 3.04, "asymmetry": 0.29}, "Zn": {"Vzz_1e21_V_per_m2": 1.72, "asymmetry": 0.0, "Vzz_axis": "along c", "isotope": "67Zn", "quadrupole_coupling_size_MHz": 5.06, "highest_NQR_line_MHz": 1.52}, "P": {"Vzz_1e21_V_per_m2": -0.84, "asymmetry": 0.13}}}, "ground_state": {"method": "r²SCAN", "program": "dft", "energy_above_hull_meV_per_atom": 3, "magnetic_order": "none"}, "notes_on_the_results": {"notes": ["At Ca, Rh1, Rh2 and P, a coarser mesh of k-points may change the gradient by up to a quarter, or by 0.04 × 10²¹ V/m² where it is small.", "Where the asymmetry is near 1, Vzz's sign and axis say little."]}, "run_times": {"this_property": ["r²SCAN single point with electric field gradients, 2 runs (20 atoms): 14 s (288 k-points) and 23 s (600 k-points) on 16 vCPUs (AMD EPYC)."]}}